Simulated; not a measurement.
{"reaction": "[Fe(NH₃)₃(H₂O)₃]³⁺ + e⁻ ⇌ [Fe(NH₃)₃(H₂O)₃]²⁺", "what": "Reduction of Fe(III) with 3 × ammonia, at a net charge of +3, to Fe(II), with no proton", "ligand": {"name": "ammonia", "as_a_neutral_molecule": "NH₃", "SMILES_without_its_movable_protons,_and_with_its_donors_numbered": "[NH3:1]"}, "about": "An equilibrium in water at 25 °C and infinite dilution, of the sort that decides what wet etches, cleans and polishes dissolve and keep in solution. A complex here has one central atom, and is given in its lowest form found, with whatever number of bound waters that has. Ions and ligands are crossed to fill series, so many of these species would really precipitate, polymerise or react further, or form too slowly to be seen, and none of that is considered.", "series": ["Reduction of M(III) with 3 × ammonia, at a net charge of +3, to M(II), with no proton", "Reduction of Fe(III) with 3 × L, at a net charge of +3, to Fe(II), with no proton", "Reduction of Fe(III) with n × ammonia, at a net charge of +3, to Fe(II), with no proton", "Reduction of Fe(III) with 3 × ammonia, at a net charge of q, to Fe(II), with no proton"], "method": {"solvent": "There are two models of the water, both inside a continuum. The fuller one gives each solute 12 explicit outer waters, beyond any that are bound to its centre. The other has no outer waters. The continuum has no hydrogen bonds, and hydrates small or highly charged ions too weakly, so without outer waters a reaction that neutralises charge is often too favourable by many powers of ten.", "structures": "The learned potential OrbMol-v2, with a cheap continuum and corrections from DFT, searched the number of bound waters, the donors, the protons' places, the shape and the conformation. The lowest forms were then relaxed in B3LYP-D4 by PySCF, in C-PCM water with SMD's radii, with def2-SVP on H to F, def2-TZVP on heavier atoms (less the main groups' f functions), and diffuse functions on N, chalcogens and halogens. They were ranked by their free energy in ωB97M-V, the main method, less 8 kJ/mol for each bound water, which is our estimate of its gain from outer waters. The lowest was given outer waters, as were any close second and any likely form with one or two more bound waters, which may last only among outer ones. The lowest of those was then taken, by that method and the potential's vibrations, or by DFT's own where those were in doubt. It's used in every method. The model with no outer waters uses the form from which that cluster was begun, which needn't be its own lowest. Except under its clusters, a species is described below as it is with no outer waters.", "outer_waters": "The learned potential searched about 250 arrangements of the outer waters on that form, and B3LYP-D4 relaxed the whole of the likeliest cluster in which the solute keeps its protons and ligands. Its vibrations are from one-sided differences of DFT's forces, less the potential's estimate of their anharmonic error. A solute X has the chemical potential of X(H₂O)₁₂, less that of (H₂O)₁₂ at a twelfth of the liquid's concentration. One minimum so stands for the liquid's many arrangements. Bound waters may come off as it relaxes, which leaves more than 12 outer ones, and those further ones are subtracted at water's own chemical potential. The solute's conformation isn't searched again among the waters, so it may keep an inner hydrogen bond that they would really open. A free ligand, or an ion with only water's ligands, usually has the mean of two or three independent searches. Any CCSD(T) value with outer waters is ωB97M-V's, plus what CCSD(T) changes in the reaction without them, in which each proton is for this counted as H₃O⁺ less H₂O. There is none if a species has another form among the waters.", "free_energies": "All methods share the terms for nuclear motion: a rigid rotor with B3LYP-D4's unscaled harmonic vibrations, from differences of its forces, with Grimme's free-rotor entropy for modes under about 100 cm⁻¹. Small imaginary wavenumbers, which waters' nearly free turns often give, count as real. The terms include the spin's multiplicity and the symmetry number, which for a complex and its clusters is that of its donors on the nearest ideal polyhedron, halved if it's chiral and its ligand isn't. A linear complex has the whole molecule's, if that is larger. Other forms, conformers and orbital degeneracy aren't counted. Solutes are at 1 mol/L, and water is the pure liquid.", "stand_ins": "So it searched again, with a closed-shell element standing in for the centre, for the forms of [Fe(NH₃)₃(H₂O)₃]³⁺. DFT relaxed both results with the real element, and the second was taken if it was clearly lower or a new form.", "energies": "Final energies are single points by PySCF, in the def2-TZVPD basis with density fitting, in SMD's continuum of water at 25 °C, with SMD18's radii for Br and I and at least 2 Å for each metal. Elements past Kr have def2's scalar-relativistic core potentials, and there is no other relativity, no spin–orbit coupling and no counterpoise correction. The second continuum is C-PCM, with 1.2 times the van der Waals radii (1.32 Å for H, and at least 2.4 Å for metals) and no surface tensions. The values in a vacuum are on the same structures. There most ions with two or more negative charges don't bind their last electrons, which only the basis holds in. Open shells are unrestricted. Several fillings of the centre's open shell were tried where its levels lie close.", "water": "With outer waters, a water molecule's chemical potential is the step from (H₂O)₁₂ to (H₂O)₁₃, by the means of about 16 searches of each. Without them, it's that of one molecule in the continuum, at 55.34 mol/L.", "protons": "With outer waters, the proton's chemical potential is calculated, as the step from (H₂O)₁₂ to H⁺(H₂O)₁₂. Without them it isn't calculated: its hydration free energy is −1112.5 kJ/mol, which Tissandier and colleagues derived from measurements (as given by Kelly, Cramer and Truhlar, J. Phys. Chem. B 111, 408).", "electrons": "The electron is at the standard hydrogen electrode, with H₂ gas at 1 bar calculated in the same method.", "properties": "Charges, spins and Wiberg's bond orders are of ωB97M-V's orbitals in SMD, in intrinsic atomic orbitals that are built on the free atoms' Hartree–Fock orbitals. The frontier levels are that calculation's too, where the lowest empty one is often a diffuse state, and the dipole is about the centre of mass.", "tests": "Of 464 species that were searched again with twice the starts, 13 came out over 14 kJ/mol lower with outer waters, which is 2.5 powers of ten in a constant, and 13 as much higher. The largest fall was 25 kJ/mol. Of 925 searches of outer waters on ions that had several, 1 ended over 25 kJ/mol above their middle one, or the lower of two. Such a stray is left out, but wouldn't be noticed in a complex with a ligand, which nearly always has only one. In 189 reactions with no outer waters, ωB97M-V/def2-QZVPPD was 2.9 kJ/mol from the main method on average (4.2% of their free energies' mean size). In 189 reactions with no outer waters, ωB97M-V by Psi4 was 0.9 kJ/mol from the main method on average (1.3% of their free energies' mean size).", "runs": "The runs below include those on rival forms, whose warnings needn't apply to the forms that are used."}, "results": [{"model": "with 12 outer waters", "equation": "[Fe(NH₃)₃(H₂O)₃]³⁺ + e⁻ ⇌ [Fe(NH₃)₃(H₂O)₃]²⁺", "known_error": "Against 76 potentials that were measured, or follow from measured constants, ωB97M-V's values with 12 outer waters were 0.20 V off on average (34% of their mean size), with a mean error of +0.12. The other methods' average misses were: PBE0-D3(BJ) 0.19, r²SCAN-D4 0.31, CCSD(T) 0.08 (on 12). Between like-charged cases that differ only in the ion or the ligand, the 104 changes were off by 35% of their measured mean size, and 96% of the 83 of 0.2 V or more had the right sign. Within one oxidation state, the 46 changes were off by 14% of their measured mean size, and 100% of the 35 of 0.2 V or more had the right sign. The check of ωB97M-V, whose marks were 0.3 V, 50% and 85%, was passed. For the 11 with this case's charges, the mean error was +0.10, with a standard deviation of 0.11. For the 5 with this ion, the mean error was +0.23, with a standard deviation of 0.18. For the 5 with this ligand, the mean error was +0.09, with a standard deviation of 0.03.", "scatter": "Independent searches of one solute's outer waters scatter by about 6 kJ/mol, which here is a standard deviation of about 0.08 in the value.", "standard potential against the hydrogen electrode, in V": {"ωB97M-V": 1.0, "PBE0-D3(BJ)": 0.89, "r²SCAN-D4": 0.39}, "agreement": "The 3 methods agree in sign, and span 0.61, or 61% of ωB97M-V's value. They share the structures and the model of the water, whose errors aren't in that spread."}, {"model": "with no outer waters", "equation": "[Fe(NH₃)₃(H₂O)₃]³⁺ + e⁻ ⇌ [Fe(NH₃)₃(H₂O)₃]²⁺", "known_error": "Against 76 potentials that were measured, or follow from measured constants, ωB97M-V's values with no outer waters were 0.47 V off on average (83% of their mean size), with a mean error of +0.43. The other methods' average misses were: PBE0-D3(BJ) 0.36, r²SCAN-D4 0.27, LC-ωPBE-D3(BJ) 0.44, CCSD(T) 0.29 (on 12). Between like-charged cases that differ only in the ion or the ligand, the 104 changes were off by 29% of their measured mean size, and 99% of the 83 of 0.2 V or more had the right sign. Within one oxidation state, the 46 changes were off by 18% of their measured mean size, and 100% of the 35 of 0.2 V or more had the right sign. The check of ωB97M-V, whose marks were 0.3 V, 50% and 85%, was missed. For the 11 with this case's charges, the mean error was +0.71, with a standard deviation of 0.29. For the 5 with this ion, the mean error was +0.36, with a standard deviation of 0.45. For the 5 with this ligand, the mean error was +0.44, with a standard deviation of 0.12.", "standard potential against the hydrogen electrode, in V": {"ωB97M-V": 1.52, "PBE0-D3(BJ)": 1.2, "r²SCAN-D4": 0.79, "LC-ωPBE-D3(BJ)": 1.44}, "agreement": "The 4 methods agree in sign, and span 0.73, or 48% of ωB97M-V's value. They share the structures and the model of the water, whose errors aren't in that spread.", "in_another_continuum": {"ωB97M-V in C-PCM": 1.9}}], "free_energy's_parts_kJ_per_mol, with H₂ as the reductant": {"ωB97M-V energy in a vacuum": -43.4, "ωB97M-V SMD solvation": 1042.6, "the protons' cited hydration": -1112.5, "B3LYP-D4 nuclear motion, with spin and symmetry": -33.3, "total with no outer waters": -146.6, "ωB97M-V change to the model with outer waters": 49.8, "total with 12 outer waters": -96.9}, "species": [{"species": "[Fe(NH₃)₃(H₂O)₃]³⁺", "spin": "sextet", "spins_tried": ["sextet", "doublet"], "ωB97M-V_⟨S²⟩": 8.754, "coordination_number": 6, "shape": "octahedral", "opposite_each_other": ["H₂O and NH₃", "H₂O and NH₃", "H₂O and NH₃"], "bonds_to_the_centre": [{"donor": "NH₃", "B3LYP-D4_lengths_Å": [2.105, 2.105, 2.107], "ωB97M-V_bond_orders": [0.32, 0.32, 0.31]}, {"donor": "H₂O", "B3LYP-D4_lengths_Å": [2.088, 2.091, 2.092], "ωB97M-V_bond_orders": [0.21, 0.21, 0.21]}], "ωB97M-V_charges_e": {"Fe": 1.96, "NH₃, on average": 0.21, "H₂O, on average": 0.14}, "ωB97M-V_spin_on_the_centre": 4.38, "most_positive_proton": {"on": "O", "ωB97M-V_charge_e": 0.453, "B3LYP-D4_bond_length_Å": 0.973}, "ωB97M-V_levels_eV": {"highest filled": -11.689, "lowest empty": -2.194}, "ωB97M-V_dipole_D": 2.42, "ωB97M-V_SMD_solvation_energy_kJ_per_mol": -1870.3, "B3LYP-D4_zero_point_energy_kJ_per_mol": 497.2, "symmetry_number": 3, "searched": {"relaxations by the learned potential": 1056, "constitutions ranked by DFT": 32, "forms that DFT began to relax": 39}, "other_forms": [{"form": "[Fe(NH₃)₃(H₂O)₃]³⁺", "spin": "doublet", "shape": "octahedral", "donors": {"NH₃": 3, "H₂O": 3}, "free_energy_above_it_with_no_outer_waters_kJ_per_mol": {"ωB97M-V": 35.7, "PBE0-D3(BJ)": 66.0, "r²SCAN-D4": 30.7, "LC-ωPBE-D3(BJ)": 24.0}}, {"form": "[Fe(NH₃)₃(H₂O)₄]³⁺", "spin": "sextet", "shape": "capped octahedral", "donors": {"NH₃": 3, "H₂O": 4}, "free_energy_above_it_with_no_outer_waters_kJ_per_mol": {"ωB97M-V": 43.7, "PBE0-D3(BJ)": 47.1, "r²SCAN-D4": 34.6, "LC-ωPBE-D3(BJ)": 50.0}}, {"form": "[Fe(NH₃)₃(H₂O)₃]³⁺", "spin": "doublet", "shape": "octahedral", "donors": {"NH₃": 3, "H₂O": 3}, "free_energy_above_it_with_no_outer_waters_kJ_per_mol": {"ωB97M-V": 41.1, "PBE0-D3(BJ)": 72.0, "r²SCAN-D4": 36.5, "LC-ωPBE-D3(BJ)": 29.8}}], "B3LYP-D4_harmonic_wavenumbers_cm⁻¹": "20 50 61 88 97 110 111 131 146 152 160 169 199 208 213 293 298 341 376 380 422 424 427 434 604 617 627 645 647 665 675 694 700 1226 1232 1239 1561 1562 1564 1567 1569 1570 1598 1602 1604 3425 3426 3430 3536 3538 3538 3540 3540 3541 3715 3718 3722 3793 3795 3796", "B3LYP-D4_atoms_Å": "Fe 0.000 0.000 0.000; N -0.742 1.016 1.687; H -0.118 0.892 2.492; H -0.823 2.025 1.517; H -1.671 0.680 1.965; N -1.155 -1.720 0.371; H -1.076 -2.375 -0.414; H -0.851 -2.219 1.215; H -2.150 -1.503 0.490; N -1.518 0.816 -1.211; H -1.256 1.753 -1.535; H -1.694 0.242 -2.043; H -2.410 0.905 -0.710; O 1.556 -0.924 1.050; O 0.847 -0.830 -1.719; O 1.275 1.627 -0.316; H 2.018 1.498 -0.932; H 0.847 -0.345 -2.563; H 2.357 -0.391 1.195; H 1.384 -1.402 1.881; H 1.619 2.157 0.425; H 1.728 -1.234 -1.630", "forms_compared_with_outer_waters": {"about": "Each is from its own search, and as DFT left it. Their free energies are by ωB97M-V and the learned potential's vibrations, and are unsure by about 10 kJ/mol. ", "forms": [{"form": "[Fe(NH₃)₃(H₂O)₃]³⁺", "spin": "sextet", "shape": "octahedral", "donors": {"NH₃": 3, "H₂O": 3}, "free_energy_kJ_per_mol": 0}, {"form": "[Fe(NH₃)₃(H₂O)₃]³⁺", "spin": "doublet", "shape": "octahedral", "donors": {"NH₃": 3, "H₂O": 3}, "free_energy_kJ_per_mol": 13}]}, "its_clusters_with_outer_waters": [{"hydrogen_bonds_given_to_the_outer_waters": 8, "hydrogen_bonds_taken_from_them": 2, "ωB97M-V_charge_on_them_e": 0.62, "B3LYP-D4_bonds_to_the_centre_Å": {"NH₃": [2.126, 2.138, 2.141], "H₂O": [2.044, 2.056, 2.062]}, "ωB97M-V_chemical_potential_less_that_with_no_outer_waters_kJ_per_mol": -46.1}], "the_first_cluster's_B3LYP-D4_atoms_Å": "Fe 0.000 0.000 0.000; N -0.747 1.308 1.521; H -0.435 1.020 2.452; H -0.420 2.268 1.379; H -1.771 1.337 1.540; N -1.284 -1.527 0.733; H -0.978 -2.444 0.395; H -1.295 -1.575 1.756; H -2.254 -1.386 0.414; N -1.503 0.788 -1.299; H -1.634 1.789 -1.128; H -1.231 0.694 -2.283; H -2.412 0.321 -1.169; O 1.464 -0.783 1.213; O 0.591 -1.164 -1.597; O 1.289 1.486 -0.555; H 1.939 1.261 -1.288; H 0.542 -0.672 -2.465; H 2.428 -0.685 0.957; H 1.354 -1.709 1.582; H 1.820 1.941 0.179; H 1.530 -1.503 -1.555; O 3.175 -1.774 -1.674; H 3.571 -2.590 -2.015; H 3.631 -1.558 -0.825; O 3.123 0.947 -2.389; H 3.831 1.340 -1.833; H 3.251 -0.023 -2.306; O 2.612 2.732 1.315; H 2.475 2.186 2.134; H 2.060 3.547 1.416; O 4.049 -0.638 0.611; H 4.628 -0.961 1.317; H 4.391 0.254 0.347; O 1.115 -3.203 2.207; H 1.321 -3.903 1.567; H 1.695 -3.382 2.964; O 2.172 1.015 3.372; H 1.395 1.301 3.906; H 1.833 0.316 2.781; O 4.678 1.862 -0.249; H 4.046 2.351 0.330; H 5.545 2.277 -0.121; O 0.933 4.885 1.302; H 0.302 4.937 2.036; H 0.405 4.579 0.525; O -3.905 -0.816 -0.503; H -4.626 -0.431 0.020; H -4.341 -1.447 -1.097; O -0.309 3.789 -0.908; H 0.294 3.018 -0.967; H -0.169 4.288 -1.726; O 0.572 0.458 -3.714; H 0.624 0.106 -4.616; H 1.447 0.853 -3.540; O 0.007 1.894 4.872; H -0.619 1.199 5.129; H -0.535 2.544 4.398"}, {"species": "[Fe(NH₃)₃(H₂O)₃]²⁺", "spin": "quintet", "spins_tried": ["quintet", "singlet"], "ωB97M-V_⟨S²⟩": 6.006, "coordination_number": 6, "shape": "octahedral", "opposite_each_other": ["H₂O and H₂O", "H₂O and NH₃", "NH₃ and NH₃"], "bonds_to_the_centre": [{"donor": "NH₃", "B3LYP-D4_lengths_Å": [2.177, 2.178, 2.194], "ωB97M-V_bond_orders": [0.21, 0.21, 0.2]}, {"donor": "H₂O", "B3LYP-D4_lengths_Å": [2.223, 2.224, 2.235], "ωB97M-V_bond_orders": [0.13, 0.13, 0.13]}], "ωB97M-V_charges_e": {"Fe": 1.4, "NH₃, on average": 0.12, "H₂O, on average": 0.08}, "ωB97M-V_spin_on_the_centre": 3.79, "most_positive_proton": {"on": "O", "ωB97M-V_charge_e": 0.43, "B3LYP-D4_bond_length_Å": 0.971}, "ωB97M-V_levels_eV": {"highest filled": -8.558, "lowest empty": 0.477}, "ωB97M-V_dipole_D": 1.91, "ωB97M-V_SMD_solvation_energy_kJ_per_mol": -827.7, "B3LYP-D4_zero_point_energy_kJ_per_mol": 486.0, "symmetry_number": 2, "searched": {"relaxations by the learned potential": 704, "constitutions ranked by DFT": 21, "forms that DFT began to relax": 17}, "other_forms": [{"form": "[Fe(NH₃)₃(H₂O)₂]²⁺", "spin": "quintet", "shape": "trigonal bipyramidal", "donors": {"NH₃": 3, "H₂O": 2}, "free_energy_above_it_with_no_outer_waters_kJ_per_mol": {"ωB97M-V": 10.1, "PBE0-D3(BJ)": 5.0, "r²SCAN-D4": 8.7, "LC-ωPBE-D3(BJ)": 2.8}}, {"form": "[Fe(NH₃)₃(H₂O)₃]²⁺", "spin": "singlet", "shape": "octahedral", "donors": {"NH₃": 3, "H₂O": 3}, "free_energy_above_it_with_no_outer_waters_kJ_per_mol": {"ωB97M-V": 80.6, "PBE0-D3(BJ)": 126.0, "r²SCAN-D4": 84.7, "LC-ωPBE-D3(BJ)": 97.1}}], "B3LYP-D4_harmonic_wavenumbers_cm⁻¹": "54 68 72 76 84 91 96 103 115 126 131 133 138 144 151 221 231 261 312 327 338 341 349 362 458 476 485 498 516 521 544 547 556 1185 1190 1196 1578 1579 1581 1585 1585 1588 1588 1590 1592 3450 3451 3452 3560 3561 3562 3563 3563 3566 3756 3756 3757 3832 3833 3834", "B3LYP-D4_atoms_Å": "Fe 0.000 0.000 0.000; N 2.168 -0.126 -0.314; H 2.434 -0.877 -0.956; H 2.685 -0.291 0.554; H 2.546 0.738 -0.712; N -0.023 -2.069 0.681; H 0.287 -2.721 -0.044; H 0.576 -2.232 1.495; H -0.966 -2.358 0.951; N -0.161 2.069 -0.658; H 0.725 2.431 -1.020; H -0.441 2.695 0.102; H -0.850 2.192 -1.405; O 0.198 0.730 2.091; O -2.208 0.046 0.348; O -0.396 -0.697 -2.073; H -1.329 -0.779 -2.326; H -0.220 0.193 2.784; H -2.761 0.170 -0.439; H 0.020 -0.198 -2.794; H 1.097 0.905 2.412; H -2.523 0.707 0.985", "its_clusters_with_outer_waters": [{"hydrogen_bonds_given_to_the_outer_waters": 8, "hydrogen_bonds_taken_from_them": 2, "ωB97M-V_charge_on_them_e": 0.35, "B3LYP-D4_bonds_to_the_centre_Å": {"NH₃": [2.18, 2.183, 2.208], "H₂O": [2.218, 2.231, 2.256]}, "ωB97M-V_chemical_potential_less_that_with_no_outer_waters_kJ_per_mol": -3.4}], "the_first_cluster's_B3LYP-D4_atoms_Å": "Fe 0.000 0.000 0.000; N 2.203 0.139 0.061; H 2.668 -0.537 -0.549; H 2.560 -0.018 1.009; H 2.533 1.063 -0.229; N 0.122 -2.151 0.352; H 0.624 -2.615 -0.409; H 0.598 -2.410 1.221; H -0.804 -2.582 0.395; N -0.268 2.125 -0.409; H 0.600 2.587 -0.687; H -0.623 2.626 0.407; H -0.934 2.292 -1.166; O -0.143 0.369 2.196; O -2.252 -0.091 -0.098; O 0.084 -0.406 -2.179; H -0.831 -0.373 -2.530; H -0.709 -0.313 2.640; H -2.508 0.006 -1.046; H 0.555 0.325 -2.650; H 0.752 0.244 2.598; H -2.689 0.669 0.374; O -1.557 -1.661 3.337; H -2.101 -1.497 4.122; H -2.177 -1.972 2.625; O -1.399 2.687 2.914; H -0.867 3.455 2.655; H -0.849 1.897 2.684; O 0.983 -2.731 3.388; H 1.130 -3.389 4.083; H 0.042 -2.450 3.478; O -1.401 2.548 -3.673; H -1.643 2.777 -4.583; H -0.463 2.222 -3.720; O -3.418 1.962 1.218; H -3.643 2.683 0.611; H -2.720 2.332 1.816; O -2.560 0.219 -2.800; H -2.270 1.090 -3.171; H -3.205 -0.148 -3.422; O 1.180 1.707 -3.479; H 1.705 1.564 -4.301; H 1.567 2.494 -3.024; O 2.581 1.285 -5.825; H 2.351 0.433 -6.228; H 3.542 1.241 -5.699; O 2.299 -0.350 3.181; H 2.584 -0.007 4.041; H 1.937 -1.254 3.363; O -3.036 -2.357 1.188; H -2.864 -1.537 0.660; H -3.999 -2.414 1.278; O 1.961 4.059 -2.300; H 1.053 4.445 -2.239; H 2.310 4.075 -1.396; O -0.664 4.922 -2.389; H -1.028 4.107 -2.810; H -1.084 4.961 -1.517"}], "run_times": ["a search by a learned potential (OrbMol-v2, with a cheap continuum), with single points by B3LYP-D4 in C-PCM water in PySCF, 6 runs (3 to 25 atoms): 18 to 343 s each on 8 vCPUs (AMD EPYC).", "relaxation of the likeliest forms by B3LYP-D4 in C-PCM water, in PySCF, 8 runs (19 to 25 atoms): 175 to 2,082 s each on 8 vCPUs (AMD EPYC, Intel Xeon).", "a search by a learned potential (OrbMol-v2, with a cheap continuum), with single points and forces by B3LYP-D4 in C-PCM water in PySCF, 4 runs (22 to 25 atoms): 310 to 586 s each on 8 vCPUs (AMD EPYC, Intel Xeon).", "a search by a learned potential (OrbMol-v2, with a cheap continuum and a closed-shell stand-in for the centre), with single points and forces by B3LYP-D4 in C-PCM water in PySCF (22 atoms): 387 s on 8 vCPUs (AMD EPYC).", "relaxation of the likeliest forms by B3LYP-D4 in C-PCM water, in PySCF (3 atoms): 17 s on 4 vCPUs (AMD EPYC).", "vibrations by B3LYP-D4 in C-PCM water, in PySCF, 2 runs (2 to 3 atoms): 5 to 7 s each on 4 vCPUs (AMD EPYC).", "def2-TZVPD single points in PySCF, in four functionals in SMD water, and in ωB97M-V also in C-PCM and a vacuum, 19 runs (2 to 25 atoms): 5 to 680 s each on 4 vCPUs (AMD EPYC, Intel Xeon).", "vibrations by B3LYP-D4 in C-PCM water, in PySCF, 7 runs (19 to 25 atoms): 384 to 626 s each on 16 vCPUs (AMD EPYC).", "a search of outer waters by a learned potential (OrbMol-v2, with a cheap continuum), 3 runs (58 atoms): 712 to 1,031 s each on 32 vCPUs (AMD EPYC, Intel Xeon).", "relaxation with outer waters by B3LYP-D4 in C-PCM water, in PySCF, 3 runs (58 atoms): 1,312 to 2,108 s each on 16 vCPUs (Intel Xeon).", "def2-TZVPD single points in PySCF, in three functionals in SMD water, 3 runs (58 atoms): 1,605 to 2,680 s each on 16 vCPUs (AMD EPYC, Intel Xeon).", "vibrations with outer waters by B3LYP-D4 in C-PCM water, in PySCF, 6 runs (58 atoms): 1,964 to 2,981 s each on 32 vCPUs (AMD EPYC).", "relaxation by B3LYP-D4 in C-PCM water, in PySCF (2 atoms): 17 s on 4 vCPUs (AMD EPYC)."]}